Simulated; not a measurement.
{"formula": "GaAl3As4", "space_group": "P-43m", "property": "core-level shift in X-ray photoemission", "of": {"line": "Al 2p", "reference": "aluminium, in space group 225"}, "method": {"name": "r²SCAN without spin–orbit coupling, with a core electron taken out of one atom in a supercell of 32 atoms, and the valence electrons relaxed (ΔSCF). Our own script subtracts the reference crystal's result", "program": "VASP 6.6.1, with our DFT code and pydefect 0.10.1 for a charged supercell's images", "known_error": "In our tests on 31 lines of mostly covalent crystals with a gap and no oxygen or halogen, it missed the measured shifts by 0.3 eV on average, usually too high, and by about 0.9 in diamond, AlN and ZnS, while in ionic oxides most shifts were about 1 eV too high."}, "notes": ["The hole leaves the supercell charged. The screening part includes a correction of +0.26 eV for its periodic images, with the electrons' permittivity of 9.0 that our DFT code gives in r²SCAN.", "Counted from the valence band's top, as the known error's measurements of such crystals are too, a shift tells as much of that top as of the atom's charge. Counted from the Fermi level, as most spectra are, the line would lie higher by up to that top's real distance from the conduction band. The top is r²SCAN's, whose error differs between kinds of state, so a small shift between two crystals with unlike tops may be the functional's.", "A positive shift is a higher binding energy than the reference's. The initial-state part is from the level's depth in the ground state, and the screening part is positive where the hole is screened less well than in the reference. Satellites, vibrations and surfaces are left out.", "The level's depth is from the crystal's own cell, and the screening part from two runs of the supercell with the same settings, with the hole and without. There the hole's atom is a species of its own, and the others may have softer PAW files.", "The reference was calculated at its measured structure.", "The remaining notes are on the crystal's structure and ground state.", "The gap in r²SCAN is typically 20 to 30% too narrow, by our tests."], "values": {"binding_energy_from_the_valence_band_top_eV": 72.7, "binding_energy_shift_eV": 0.0, "initial_state_part_eV": -0.63, "screening_part_eV": 0.62, "counted_from": "the valence band's top", "reference_counted_from": "the Fermi level"}, "structure": {"cell": {"a": 5.677}, "sites": [["Ga", "1a", 0, 0, 0], ["Al", "3c", 0, 0.5, 0.5], ["As", "4e", 0.2504, 0.2504, 0.2504]], "relaxed_in": "r²SCAN", "starting_structure": "an ordered model of a disordered alloy, made by putting other elements into a structure from the Materials Project or the Crystallography Open Database and relaxing it with the learned potential PET-OMat"}, "ground_state": {"method": "r²SCAN", "program": "our DFT code", "energy_above_hull_meV_per_atom": 3, "magnetic_order": "none"}, "run_times": {"this_property": ["Our DFT code, r²SCAN DFPT permittivity and Born charges with their ground state (8 atoms, 5×5×5 k-mesh, 5×5×5 k-mesh for the density and further k-points of its own for the field's response): 31 s on 4 vCPUs (AMD EPYC).", "pydefect, image-charge correction: 2 s on 4 vCPUs (AMD EPYC).", "Its runs, timed or not, include those on its reference."]}}